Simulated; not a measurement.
{"formula": "CaYAgZn", "space_group": "P4mm", "property": "electric field gradients and quadrupole couplings", "method": {"name": "r²SCAN", "program": "dft", "known_error": "In our tests on 74 crystals, 83 quadrupole couplings of various elements lay typically 10% from the measured ones, and within 25% four times in five, though small ones can be far off."}, "notes": ["The gradients are for atoms at rest. Vzz is the tensor's principal value of largest size. A coupling is the size of eQVzz/h, for the isotope's tabulated quadrupole moment Q (Stone, IAEA, INDC(NDS)-0833, 2021)."], "caution": "Some of these results are doubtful; see the notes after them.", "values": {"sites": {"Ca": {"Vzz_1e21_V_per_m2": -1.05, "asymmetry": 0.0, "isotope": "43Ca", "quadrupole_coupling_size_MHz": 1.04, "highest_NQR_line_MHz": 0.223}, "Y": {"Vzz_1e21_V_per_m2": 1.49, "asymmetry": 0.0}, "Ag": {"Vzz_1e21_V_per_m2": -2.94, "asymmetry": 0.0}, "Zn": {"Vzz_1e21_V_per_m2": 0.73, "asymmetry": 0.0, "Vzz_axis": "along c (towards a neighbouring Ag)", "isotope": "67Zn", "quadrupole_coupling_size_MHz": 2.14, "highest_NQR_line_MHz": 0.643}}}, "structure": {"cell": {"a": 3.622, "c": 7.307}, "sites": [["Ca", "1a", 0, 0, 0], ["Y", "1a", 0, 0, 0.4904], ["Ag", "1b", 0.5, 0.5, 0.7266], ["Zn", "1b", 0.5, 0.5, 0.2664]], "relaxed_in": "r²SCAN", "starting_structure": "a calculated one from the Alexandria database"}, "ground_state": {"method": "r²SCAN", "program": "dft", "energy_above_hull_meV_per_atom": 35, "magnetic_order": "none"}, "notes_on_the_results": {"notes": ["At Ca, Y and Ag, a coarser mesh of k-points may change the gradient by up to a quarter, or by 0.04 × 10²¹ V/m² where it is small."]}, "run_times": {"this_property": ["r²SCAN single point with electric field gradients (4 atoms, 10,580 k-points): 33 s on 16 vCPUs (AMD EPYC).", "r²SCAN single point with electric field gradients (4 atoms, 4,046 k-points): 33 s on 4 vCPUs (AMD EPYC).", "Together these used 11 vCPU-minutes."]}}